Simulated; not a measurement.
{"formula": "Fe2Rh3Pt4", "space_group": "C2/m", "property": "Bader charges", "method": {"name": "r²SCAN, with Bader's analysis of the density", "program": "our DFT code", "known_error": "In our tests on over 100 crystals, our DFT code's and VASP's mean charges of an element differed by 0.01 e in the median, and by about 0.3 e at most, in perchlorates, where our DFT code's match a calculation with all the electrons."}, "notes": ["Sites are numbered by element in the order of the structure's list, and are given only where an element's atoms differ by 0.05 e or more.", "A Bader charge is not an oxidation state: in a salt it's usually smaller, and in an alloy it also counts how the atoms share the space.", "Our own script averages the atoms' charges, and gives any maximum of the density on a bond between two like atoms of a non-metal or metalloid to those atoms.", "Electrons between the atoms, as in an electride, count as an atom's unless the density has a maximum there.", "The values leave out spin–orbit coupling.", "The remaining notes are on the crystal's structure and ground state.", "r²SCAN puts the magnetic metals Cr, Fe and Co too low in energy beside many of their compounds, so one that has been made can seem unstable, most of all where that element is among its competing phases.", "The magnetic orders were compared without spin–orbit coupling, which is strong on Rh, and can change which is lowest.", "r²SCAN can give a metal moments that are too large, or that the real one lacks, and can choose the wrong order."], "values": {"mean_charges_e": {"Fe": 0.91, "Rh": -0.02, "Pt": -0.44}, "charges_of_unlike_sites_e": {"Rh1": 0.02, "Rh2": -0.04}, "mean_basin_volumes_Å3": {"Fe": 9.7, "Rh": 14.2, "Pt": 16.5}}, "structure": {"cell": {"a": 8.606, "b": 3.86, "c": 8.144, "beta": 108.69}, "sites": [["Fe", "4i", 0.3328, 0, 0.7754], ["Rh", "2a", 0, 0, 0], ["Rh", "4i", 0.3324, 0, 0.4494], ["Pt", "4i", 0.0003, 0, 0.6701], ["Pt", "4i", 0.3336, 0, 0.1092]], "relaxed_in": "r²SCAN", "starting_structure": "a calculated one from the Alexandria database"}, "ground_state": {"method": "r²SCAN", "program": "our DFT code", "energy_above_hull_meV_per_atom": 49, "magnetic_order": "antiferromagnetic"}, "run_times": {"this_property": ["Our DFT code, r²SCAN single point with Bader charges (18 atoms, 405 k-points, spin-polarised): 83 s on 16 vCPUs (AMD EPYC)."]}}